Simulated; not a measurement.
{"series": "Wet etching by H₂O₂, as an oxidant, with 2 further water molecules: Si(SiH₃)–SiH₃, with H or F on the centre", "what_changes": "the number of F groups on the centre", "about": "These values are gathered from the members' own records, and the series may have further members that aren't given here. A pair of members is compared in the methods that have both. The methods disagree on it if two put it in opposite orders, each by more than any stated margin, and it's otherwise too close to tell if one is within that margin. Signs are counted likewise. A percentage is null where the mean size is within the margin. Agreement between methods doesn't show that they're right.", "quantities": [{"quantity": "the free-energy barrier at 25 °C, in kJ/mol, as the largest rise from the separate reactants, their complex or an intermediate", "methods_and_checks": ["Each cluster is a free molecule, whose name gives the bond that breaks after a dash, or as atoms 1 and 2 of its SMILES, and one step's rate isn't a film's etch rate. The functionals' values are def2-TZVPD single points by PySCF 2.15.1, in SMD water unless another continuum is named, on B3LYP-D4's structures, which a learned potential proposed, and with B3LYP-D4's vibrations. Any CCSD(T) is Psi4 1.11's DLPNO, with MP2's correction to the basis limit and ωB97M-V's solvation. The separate reactants are the cluster alone, and the etchant with its waters, each at 1 mol/L but for water, which is pure. Every method's barrier is along the path whose top is the lowest found by ωB97M-V, though it may start from a minimum beside that path, and every method's highest free energy is on that same path, which needn't be the lowest by the other methods. These calculations missed their check against measurements. ωB97M-V's barriers are 13 kJ/mol (17%) off on average for molecules in water, and order 49 of 53 clearly different pairs rightly, but its differences are about as far off as the measured ones are large. Against films' etch rates it's 27 kJ/mol (30%) off for Si, Ge and their compounds, and 44 (54%) too low for metals' oxides. It orders only 24 of 35 clear pairs of films rightly, and wrongly makes nitride faster than silica in dilute HF, and Ge slower than Si in H₂O₂.", "In our oxidations by peroxides, ωB97M-V is on average 14 kJ/mol (about 12% of the barrier) above CCSD(T) at 100 highest saddles whose O–O is over 1.7 Å, by up to 49, but on average level with it at 292 shorter ones. So a barrier with a long O–O is probably too high, and its choice between two mechanisms with unlike O–O lengths is unreliable.", "The products' complex is the lowest oxidised form that was found, which may lie further steps beyond the last saddle."], "members": [{"member": "SiH₂(SiH₃)–SiH₃", "note": "Oxidation in several steps. Its record lists a doubt.", "ωB97M-V": 125.7, "PBE0-D3(BJ)": 128.5, "r²SCAN-D4": 122.7, "LC-ωPBE-D3(BJ)": 139.6, "CCSD(T)": 138.0, "ωB97M-V in C-PCM": 135.1}, {"member": "Si(SiH₃)F₂–SiH₃", "note": "Oxidation in several steps.", "ωB97M-V": 76.7, "PBE0-D3(BJ)": 67.8, "r²SCAN-D4": 46.0, "LC-ωPBE-D3(BJ)": 85.1, "CCSD(T)": 88.3, "ωB97M-V in C-PCM": 88.4}], "agreement": {"margin": 4.0, "all methods": {"on_each_member's_sign": {"agree": 2, "disagree": 0}, "on_each_pair's_order": {"agree": 1, "disagree": 0}}, "PBE0-D3(BJ) against ωB97M-V": {"on_each_member's_sign": {"agree": 2, "disagree": 0}, "on_each_pair's_order": {"agree": 1, "disagree": 0}, "mean_difference": -3.05, "mean_absolute_difference_as_percent_of_the_mean_size": 5.8, "mean_absolute_difference_in_changes_between_members_as_percent_of_their_mean_size": 23.9}, "r²SCAN-D4 against ωB97M-V": {"on_each_member's_sign": {"agree": 2, "disagree": 0}, "on_each_pair's_order": {"agree": 1, "disagree": 0}, "mean_difference": -16.9, "mean_absolute_difference_as_percent_of_the_mean_size": 16.7, "mean_absolute_difference_in_changes_between_members_as_percent_of_their_mean_size": 56.5}, "LC-ωPBE-D3(BJ) against ωB97M-V": {"on_each_member's_sign": {"agree": 2, "disagree": 0}, "on_each_pair's_order": {"agree": 1, "disagree": 0}, "mean_difference": 11.1, "mean_absolute_difference_as_percent_of_the_mean_size": 11.0, "mean_absolute_difference_in_changes_between_members_as_percent_of_their_mean_size": 11.2}, "CCSD(T) against ωB97M-V": {"on_each_member's_sign": {"agree": 2, "disagree": 0}, "on_each_pair's_order": {"agree": 1, "disagree": 0}, "mean_difference": 11.9, "mean_absolute_difference_as_percent_of_the_mean_size": 11.8, "mean_absolute_difference_in_changes_between_members_as_percent_of_their_mean_size": 1.4}, "ωB97M-V in C-PCM against ωB97M-V": {"on_each_member's_sign": {"agree": 2, "disagree": 0}, "on_each_pair's_order": {"agree": 1, "disagree": 0}, "mean_difference": 10.5, "mean_absolute_difference_as_percent_of_the_mean_size": 10.4, "mean_absolute_difference_in_changes_between_members_as_percent_of_their_mean_size": 4.7}}}, {"quantity": "the path's highest free energy above the separate reactants at 25 °C, in kJ/mol", "methods_and_checks": ["Each cluster is a free molecule, whose name gives the bond that breaks after a dash, or as atoms 1 and 2 of its SMILES, and one step's rate isn't a film's etch rate. The functionals' values are def2-TZVPD single points by PySCF 2.15.1, in SMD water unless another continuum is named, on B3LYP-D4's structures, which a learned potential proposed, and with B3LYP-D4's vibrations. Any CCSD(T) is Psi4 1.11's DLPNO, with MP2's correction to the basis limit and ωB97M-V's solvation. The separate reactants are the cluster alone, and the etchant with its waters, each at 1 mol/L but for water, which is pure. Every method's barrier is along the path whose top is the lowest found by ωB97M-V, though it may start from a minimum beside that path, and every method's highest free energy is on that same path, which needn't be the lowest by the other methods. These calculations missed their check against measurements. ωB97M-V's barriers are 13 kJ/mol (17%) off on average for molecules in water, and order 49 of 53 clearly different pairs rightly, but its differences are about as far off as the measured ones are large. Against films' etch rates it's 27 kJ/mol (30%) off for Si, Ge and their compounds, and 44 (54%) too low for metals' oxides. It orders only 24 of 35 clear pairs of films rightly, and wrongly makes nitride faster than silica in dilute HF, and Ge slower than Si in H₂O₂.", "In our oxidations by peroxides, ωB97M-V is on average 14 kJ/mol (about 12% of the barrier) above CCSD(T) at 100 highest saddles whose O–O is over 1.7 Å, by up to 49, but on average level with it at 292 shorter ones. So a barrier with a long O–O is probably too high, and its choice between two mechanisms with unlike O–O lengths is unreliable.", "The products' complex is the lowest oxidised form that was found, which may lie further steps beyond the last saddle."], "members": [{"member": "SiH₂(SiH₃)–SiH₃", "ωB97M-V": 125.7, "PBE0-D3(BJ)": 128.5, "r²SCAN-D4": 122.7, "LC-ωPBE-D3(BJ)": 139.6, "CCSD(T)": 138.0, "ωB97M-V in C-PCM": 135.1}, {"member": "Si(SiH₃)F₂–SiH₃", "ωB97M-V": 76.7, "PBE0-D3(BJ)": 67.8, "r²SCAN-D4": 46.0, "LC-ωPBE-D3(BJ)": 85.1, "CCSD(T)": 88.3, "ωB97M-V in C-PCM": 88.4}], "agreement": {"margin": 4.0, "all methods": {"on_each_member's_sign": {"agree": 2, "disagree": 0}, "on_each_pair's_order": {"agree": 1, "disagree": 0}}, "PBE0-D3(BJ) against ωB97M-V": {"on_each_member's_sign": {"agree": 2, "disagree": 0}, "on_each_pair's_order": {"agree": 1, "disagree": 0}, "mean_difference": -3.05, "mean_absolute_difference_as_percent_of_the_mean_size": 5.8, "mean_absolute_difference_in_changes_between_members_as_percent_of_their_mean_size": 23.9}, "r²SCAN-D4 against ωB97M-V": {"on_each_member's_sign": {"agree": 2, "disagree": 0}, "on_each_pair's_order": {"agree": 1, "disagree": 0}, "mean_difference": -16.9, "mean_absolute_difference_as_percent_of_the_mean_size": 16.7, "mean_absolute_difference_in_changes_between_members_as_percent_of_their_mean_size": 56.5}, "LC-ωPBE-D3(BJ) against ωB97M-V": {"on_each_member's_sign": {"agree": 2, "disagree": 0}, "on_each_pair's_order": {"agree": 1, "disagree": 0}, "mean_difference": 11.1, "mean_absolute_difference_as_percent_of_the_mean_size": 11.0, "mean_absolute_difference_in_changes_between_members_as_percent_of_their_mean_size": 11.2}, "CCSD(T) against ωB97M-V": {"on_each_member's_sign": {"agree": 2, "disagree": 0}, "on_each_pair's_order": {"agree": 1, "disagree": 0}, "mean_difference": 11.9, "mean_absolute_difference_as_percent_of_the_mean_size": 11.8, "mean_absolute_difference_in_changes_between_members_as_percent_of_their_mean_size": 1.4}, "ωB97M-V in C-PCM against ωB97M-V": {"on_each_member's_sign": {"agree": 2, "disagree": 0}, "on_each_pair's_order": {"agree": 1, "disagree": 0}, "mean_difference": 10.5, "mean_absolute_difference_as_percent_of_the_mean_size": 10.4, "mean_absolute_difference_in_changes_between_members_as_percent_of_their_mean_size": 4.7}}}, {"quantity": "the free energy of the whole reaction with the neutral reagent, between separate molecules with no explicit water at 25 °C, in kJ/mol", "methods_and_checks": ["Each cluster is a free molecule, whose name gives the bond that breaks after a dash, or as atoms 1 and 2 of its SMILES, and one step's rate isn't a film's etch rate. The functionals' values are def2-TZVPD single points by PySCF 2.15.1, in SMD water unless another continuum is named, on B3LYP-D4's structures, which a learned potential proposed, and with B3LYP-D4's vibrations. Any CCSD(T) is Psi4 1.11's DLPNO, with MP2's correction to the basis limit and ωB97M-V's solvation. The separate reactants are the cluster alone, and the etchant with its waters, each at 1 mol/L but for water, which is pure.", "Against eight measured equilibria, ωB97M-V's net reactions are 28 kJ/mol (109%) too favourable for the four in which HF replaces a borate's OH, and 6 (47%) off on average for the rest."], "members": [{"member": "SiH₂(SiH₃)–SiH₃", "ωB97M-V": -490.0, "PBE0-D3(BJ)": -463.2, "r²SCAN-D4": -476.5, "LC-ωPBE-D3(BJ)": -479.0, "CCSD(T)": -498.5, "ωB97M-V in C-PCM": -492.0}, {"member": "Si(SiH₃)F₂–SiH₃", "ωB97M-V": -549.8, "PBE0-D3(BJ)": -523.6, "r²SCAN-D4": -539.0, "LC-ωPBE-D3(BJ)": -538.9, "CCSD(T)": -560.7, "ωB97M-V in C-PCM": -552.3}], "agreement": {"margin": 4.0, "all methods": {"on_each_member's_sign": {"agree": 2, "disagree": 0}, "on_each_pair's_order": {"agree": 1, "disagree": 0}}, "PBE0-D3(BJ) against ωB97M-V": {"on_each_member's_sign": {"agree": 2, "disagree": 0}, "on_each_pair's_order": {"agree": 1, "disagree": 0}, "mean_difference": 26.5, "mean_absolute_difference_as_percent_of_the_mean_size": 5.1, "mean_absolute_difference_in_changes_between_members_as_percent_of_their_mean_size": 1.0}, "r²SCAN-D4 against ωB97M-V": {"on_each_member's_sign": {"agree": 2, "disagree": 0}, "on_each_pair's_order": {"agree": 1, "disagree": 0}, "mean_difference": 12.1, "mean_absolute_difference_as_percent_of_the_mean_size": 2.3, "mean_absolute_difference_in_changes_between_members_as_percent_of_their_mean_size": 4.5}, "LC-ωPBE-D3(BJ) against ωB97M-V": {"on_each_member's_sign": {"agree": 2, "disagree": 0}, "on_each_pair's_order": {"agree": 1, "disagree": 0}, "mean_difference": 10.9, "mean_absolute_difference_as_percent_of_the_mean_size": 2.1, "mean_absolute_difference_in_changes_between_members_as_percent_of_their_mean_size": 0.2}, "CCSD(T) against ωB97M-V": {"on_each_member's_sign": {"agree": 2, "disagree": 0}, "on_each_pair's_order": {"agree": 1, "disagree": 0}, "mean_difference": -9.7, "mean_absolute_difference_as_percent_of_the_mean_size": 1.9, "mean_absolute_difference_in_changes_between_members_as_percent_of_their_mean_size": 4.0}, "ωB97M-V in C-PCM against ωB97M-V": {"on_each_member's_sign": {"agree": 2, "disagree": 0}, "on_each_pair's_order": {"agree": 1, "disagree": 0}, "mean_difference": -2.25, "mean_absolute_difference_as_percent_of_the_mean_size": 0.4, "mean_absolute_difference_in_changes_between_members_as_percent_of_their_mean_size": 0.8}}}]}